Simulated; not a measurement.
{"formula": "LaZnAsSe", "space_group": "R-3m", "property": "lattice thermal conductivity", "of": {"temperature_K": 300}, "method": {"name": "the phonons' Boltzmann equation with three-phonon, four-phonon and isotope scattering, and wave-like tunnelling between branches, on forces from r²SCAN+rVV10", "program": "The DFT code, phono3py 4.13 and FourPhonon 1.3, with our own scripts for the force constants", "known_error": "In our test of r²SCAN+rVV10 near 300 K on 14 crystals of layers or chains, and none of molecules, it was typically a factor of 1.4 from the measured value, and mostly too high."}, "notes": ["The crystal is taken as perfectly ordered, and any mixing of its elements on one kind of site, as in a solid solution, would usually lower the conductivity, and greatly if their masses differ widely.", "The conductivity is a mean over directions, for the perfect lattice as it is at 0 K, whether or not that survives to this temperature.", "The force constants were fitted to the forces in 108 randomly displaced supercells, with Born charges found by perturbation theory with r²SCAN.", "Across weak bonds the value is the least sure: in three layered crystals, other random supercells moved it by 11 to 24%, and the ratio of the best direction to the worst by up to 37%.", "The strongest bonds set the cubic forces' share, which says little of a loosely held atom.", "The carriers' medians are weighted by the heat that each mode carries, and that of the free path needn't be the product of the other two. These medians follow whichever modes still carry the heat, so more scattering can raise them.", "The carriers' speed along a direction is only its part that way, and the figures that name no direction are of the mean.", "Branches are counted from the lowest at each wavevector.", "The phonons' mesh has 1,521 wavevectors, and a listed mode's share of the heat is that of all its equivalent wavevectors together. The modes nearest Γ also stand for the longer waves that the mesh misses, so their shares, and those of the lowest frequencies, depend on the mesh.", "Tunnelling between branches is in the conductivity, and is left out of the shares of the heat and of the medians.", "Wavevectors q are in the reciprocal axes of the conventional cell."], "caution": "The crystal's structure or ground state is in some doubt; see the notes after the results.", "values": {"conductivity_W_per_m_K": 2.5, "conductivity_by_axis_W_per_m_K": {"a": 3.4, "b": 3.4, "c": 0.74}, "isotopically_pure_conductivity_W_per_m_K": 2.5, "conductivity_in_100_nm_grains_W_per_m_K": 1.7, "conductivity_by_axis_within_one_100_nm_grain_W_per_m_K": {"a": 2.4, "b": 2.4, "c": 0.43}, "frequency_below_which_heat_is_carried_in_100_nm_grains_cm-1": {"50%": 47, "90%": 90}, "percent_of_heat_by_the_lowest_three_branches_in_100_nm_grains": 56, "lattice_thermal_diffusivity_mm2_per_s": 1.7, "isochoric_heat_capacity_MJ_per_m3_K": 1.51, "heat_carriers": {"median_free_path_nm": 30, "median_speed_km_per_s": 1.7, "median_lifetime_ps": 14, "percent_of_heat_capacity_that_carries_half_the_heat": 1.3}, "heat_carriers_along_the_best_direction": {"median_speed_km_per_s": 1.5, "median_lifetime_ps": 13, "percent_of_heat_capacity_that_carries_half_the_heat": 0.91}, "heat_carriers_along_the_worst_direction": {"median_speed_km_per_s": 0.95, "median_lifetime_ps": 96, "percent_of_heat_capacity_that_carries_half_the_heat": 0.05}, "frequency_below_which_heat_is_carried_cm-1": {"50%": 33, "90%": 78}, "percent_of_heat_by_frequency_cm-1": {"0 to 20": 22, "20 to 40": 34, "40 to 60": 20, "60 to 80": 15, "80 to 100": 4, "100 to 120": 2, "over 120": 4}, "percent_of_heat_by_branch": {"1": 19, "2": 19, "3": 29, "4": 10, "5": 9, "6": 4, "7 to 24": 11}, "modes_that_carry_the_most_heat": [{"branch": 3, "at": "q = (1/13, 0, 0)", "equivalent_wavevectors": 6, "frequency_cm-1": 27, "speed_km_per_s": 3.8, "lifetime_ps": 39, "percent_of_heat": 4.1}, {"branch": 3, "at": "q = (0, 1/13, 1/3)", "equivalent_wavevectors": 6, "frequency_cm-1": 28, "speed_km_per_s": 3.8, "lifetime_ps": 43, "percent_of_heat": 3.7}, {"branch": 3, "at": "q = (1/13, 0, 1/3)", "equivalent_wavevectors": 6, "frequency_cm-1": 27, "speed_km_per_s": 3.6, "lifetime_ps": 31, "percent_of_heat": 2.5}, {"branch": 1, "at": "q = (1/13, 0, 0)", "equivalent_wavevectors": 6, "frequency_cm-1": 11, "speed_km_per_s": 1.7, "lifetime_ps": 96, "percent_of_heat": 2.0}, {"branch": 2, "at": "q = (1/13, 0, 1/3)", "equivalent_wavevectors": 6, "frequency_cm-1": 15, "speed_km_per_s": 2.1, "lifetime_ps": 69, "percent_of_heat": 1.8}, {"branch": 2, "at": "q = (1/13, 0, 0)", "equivalent_wavevectors": 6, "frequency_cm-1": 15, "speed_km_per_s": 2.1, "lifetime_ps": 56, "percent_of_heat": 1.8}, {"branch": 3, "at": "q = (0, 1/13, 2/3)", "equivalent_wavevectors": 6, "frequency_cm-1": 29, "speed_km_per_s": 3.4, "lifetime_ps": 33, "percent_of_heat": 1.8}, {"branch": 1, "at": "q = (1/13, 0, 1/3)", "equivalent_wavevectors": 6, "frequency_cm-1": 11, "speed_km_per_s": 1.5, "lifetime_ps": 110, "percent_of_heat": 1.6}], "heat_capacity_weighted_anharmonic_linewidth_percent_of_frequency": 2.3, "cubic_forces_at_classical_thermal_displacements_percent_of_harmonic": 23, "four_phonon_percent_of_heat_carrying_phonons_scattering": 7, "tunnelling_percent_of_conductivity": 4}, "structure": {"cell": {"a": 4.312, "c": 39.488}, "sites": [["La", "6c", 0, 0, 0.093], ["Zn", "6c", 0, 0, 0.3096], ["As", "6c", 0, 0, 0.3745], ["Se", "6c", 0, 0, 0.2048]], "relaxed_in": "r²SCAN+rVV10", "starting_structure": "a calculated one from the Alexandria database"}, "ground_state": {"method": "r²SCAN+rVV10", "program": "dft", "energy_above_hull_meV_per_atom": 128, "magnetic_order": "none"}, "notes_on_the_results": {"notes": ["The conductivity would be 7% higher without four-phonon scattering, and 3% lower in the relaxation-time approximation.", "Our own correction for the longest sound waves, which phono3py's mesh samples poorly, gives 9% of the conductivity.", "The grains' walls are taken to scatter every phonon. The conductivity in grains includes 0.09 W/(m K) of tunnelling, which was calculated again with the walls' scattering added to the modes' widths. The values by axis within one grain include tunnelling.", "Tunnelling isn't calculated again for the mean values without four-phonon scattering and with one isotope of each element, but is held at 0.09 W/(m K).", "By the fitted force constants, the lowest optical mode at Γ is 30 cm⁻¹, moving the atoms mostly perpendicular to c, with 48% of its kinetic energy on La, 24% on Se, 17% on As and 11% on Zn; and the lowest mode of the waves that double the cell, at q = (0, 0, 3/2), is 13 cm⁻¹, moving the atoms mostly perpendicular to c, with 37% of its kinetic energy on La, 22% on As, 20% on Se and 20% on Zn. Under 40 cm⁻¹ the fit can be off by tens of cm⁻¹, and can hide a weak instability. A mode can be low because its atoms are heavy, so these shares needn't show which atom is held most loosely.", "A separate calculation of its harmonic spectrum, by frozen waves, found no imaginary mode at its own wavevectors.", "The remaining notes are on the crystal's structure and ground state.", "In r²SCAN+rVV10, a gap as narrow as this crystal's is often half the real one, or less."]}, "run_times": {"this_property": ["Drawing of randomly displaced supercells: 1 s on 4 vCPUs (AMD EPYC).", "r²SCAN+rVV10 single point, 112 runs: from 12 s (32 atoms, 24 k-points) to 2.4 min (40 atoms, 48 k-points) on 16 vCPUs, summing to 51 min.", "r²SCAN DFPT permittivity and Born charges with their ground state (8 atoms, 196 k-points, further k-points of its own for the field's response): 71 s on 16 vCPUs (Intel Xeon).", "phono3py and FourPhonon, phonon Boltzmann transport with three-phonon scattering and randomly sampled four-phonon processes, after a fit of force constants to given forces (8 atoms, 1,521 three-phonon q-points): 2.8 min on 16 vCPUs (AMD EPYC).", "Together these used 15 vCPU-hours."]}}